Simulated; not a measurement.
{"formula": "Y4Mg5Co2", "space_group": "P2/m", "property": "Bader charges", "method": {"name": "r²SCAN, with Bader's analysis of the density", "program": "our DFT code", "known_error": "In our tests on over 100 crystals, our DFT code's and VASP's mean charges of an element differed by 0.01 e in the median, and by about 0.3 e at most, in perchlorates, where our DFT code's match a calculation with all the electrons."}, "notes": ["Sites are numbered by element in the order of the structure's list, and are given only where an element's atoms differ by 0.05 e or more.", "A Bader charge is not an oxidation state: in a salt it's usually smaller, and in an alloy it also counts how the atoms share the space.", "Our own script averages the atoms' charges, and gives any maximum of the density on a bond between two like atoms of a non-metal or metalloid to those atoms.", "Electrons between the atoms, as in an electride, count as an atom's unless the density has a maximum there.", "The remaining notes are on the crystal's structure and ground state.", "r²SCAN puts the magnetic metals Cr, Fe and Co too low in energy beside many of their compounds, so one that has been made can seem unstable, most of all where that element is among its competing phases.", "r²SCAN can give a metal moments that are too large, or that the real one lacks, and can choose the wrong order."], "structure": {"cell": {"a": 7.912, "b": 3.583, "c": 9.625, "beta": 95.11}, "sites": [["Y", "2m", 0.2879, 0, 0.5579], ["Y", "2m", 0.3337, 0, 0.1679], ["Mg", "1b", 0, 0.5, 0], ["Mg", "2n", 0.0474, 0.5, 0.3258], ["Mg", "2n", 0.3241, 0.5, 0.8586], ["Co", "2n", 0.4385, 0.5, 0.3771]], "relaxed_in": "r²SCAN", "starting_structure": "a calculated one from the Alexandria database"}, "values": {"mean_charges_e": {"Y": 1.27, "Mg": -0.07, "Co": -2.37}, "charges_of_unlike_sites_e": {"Y1": 1.33, "Y2": 1.21, "Mg1": -0.89, "Mg2": 0.05, "Mg3": 0.22}, "mean_basin_volumes_Å3": {"Y": 20.0, "Mg": 26.0, "Co": 30.8}}, "ground_state": {"method": "r²SCAN", "program": "our DFT code", "energy_above_hull_meV_per_atom": 66, "magnetic_order": "antiferromagnetic"}, "run_times": {"this_property": ["Our DFT code, r²SCAN single point with Bader charges (22 atoms, 198 k-points, spin-polarised): 1.7 min on 16 vCPUs (AMD EPYC)."]}}